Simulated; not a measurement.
{"formula": "ErRh3B2", "space_group": "P6/mmm", "property": "plasma frequency and Fermi velocity", "method": {"name": "r²SCAN", "program": "Our DFT code and BoltzTraP2 26.3.1", "known_error": "In our tests on 28 metals, its plasma frequencies missed the measured ones by 13% in the median and were mostly too high, most of all in the magnets Fe and FeSn, at 1.7 and 2.6 times the measured."}, "notes": ["BoltzTraP2 interpolated the bands from 1096 irreducible k-points. The sums over the Fermi surface are at 300 K, without spin–orbit coupling. The plasma frequency is Drude's, unscreened. All electrons are taken to have one mean free path λ, which isn't calculated. Correlations that make electrons heavier are left out.", "The remaining notes are on the crystal's structure and ground state.", "Er is calculated as trivalent, with its 4f electrons held in the core, so their moment and levels are left out. Its PAW file is pslibrary's, regenerated with an added f projector that was set by agreement with VASP."], "structure": {"cell": {"a": 5.364, "c": 3.114}, "sites": [["Er", "1a", 0, 0, 0], ["Rh", "3g", 0.5, 0, 0.5], ["B", "2c", "1/3", "2/3", 0]], "relaxed_in": "r²SCAN", "starting_structure": "a measured one from the Crystallography Open Database"}, "values": {"plasma_frequency_eV": 4.98, "rms_fermi_velocity_1e5_m_per_s": 5.94, "resistivity_times_mean_free_path_1e-16_ohm_m2": 12.5, "lowest_plasma_frequency_eV": 2.87, "highest_plasma_frequency_eV": 7.61, "resistivity_times_mean_free_path_along_best_axis_1e-16_ohm_m2": 5.72, "resistivity_times_mean_free_path_along_worst_axis_1e-16_ohm_m2": 30.6}, "ground_state": {"method": "r²SCAN", "program": "our DFT code", "energy_above_hull_meV_per_atom": 0, "magnetic_order_without_4f_moments": "none"}, "notes_on_the_results": {"notes": ["The plasma frequency is 2.87 eV in the ab plane and 7.61 along c, with a root mean square of 4.98. On their own k-mesh, these sums have 0.35 states per eV and atom at the Fermi level.", "The resistivity times λ is 30.6 × 10⁻¹⁶ Ω m² in the ab plane and 5.72 along c, with a harmonic mean of 12.5.", "The remaining notes are on the crystal's structure and ground state.", "The crystal's relaxation began in space group Cmmm with 6 atoms in the primitive cell, and ended within 0.03 Å of the higher symmetry of space group P6/mmm."]}, "run_times": {"this_property": ["Our DFT code, r²SCAN single point with band energies, 3 runs (6 atoms, 540 k-points): from 15 s (bands at 165 k-points) to 19 s (bands at 320 k-points) on 4 vCPUs (AMD EPYC), summing to 53 s.", "Our DFT code, r²SCAN single point with band energies, 2 runs (6 atoms, 540 k-points): 9 s (bands at 432 k-points) and 10 s (bands at 1,096 k-points) on 16 vCPUs (AMD EPYC).", "BoltzTraP2, band interpolation and Boltzmann transport, 3 runs (6 atoms, 5 bands): from 7 s (165 irreducible k-points) to 14 s (1,096 irreducible k-points) on 4 vCPUs (AMD EPYC), summing to 30 s.", "Together these used 11 vCPU-minutes."]}}